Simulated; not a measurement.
{"formula": "SrTa2V2O11", "space_group": "Cm", "property": "a calculation that gave no result", "of": {"calculation": "band gap's change with temperature"}, "method": {"name": "the non-adiabatic theory of Allen, Heine and Cardona, with r²SCAN's electrons and harmonic phonons from displaced atoms in a supercell", "program": "VASP 6.6.1, and our DFT code for the ground state and the response to a field"}, "notes": ["The remaining notes are on the crystal's structure and ground state.", "In our tests on thirteen oxides of pentavalent V, the gap in r²SCAN was from 13% narrower than the measured one to 30% wider, and more often wider."], "structure": {"cell": {"a": 9.527, "b": 5.549, "c": 9.514, "beta": 109.22}, "sites": [["Sr", "2a", 0, 0, 0], ["Ta", "2a", 0.0859, 0, 0.3893], ["Ta", "2a", 0.8267, 0, 0.6119], ["V", "2a", 0.3656, 0, 0.1852], ["V", "2a", 0.5732, 0, 0.8155], ["O", "2a", 0.2314, 0, 0.2703], ["O", "2a", 0.2725, 0, 1.0067], ["O", "2a", 0.5995, 0, -0.0059], ["O", "2a", 0.746, 0, 0.7883], ["O", "2a", 0.9286, 0, 0.4703], ["O", "4b", 0.1931, 0.2504, 0.5156], ["O", "4b", 0.4743, 0.2596, 0.2268], ["O", "4b", 0.4739, 0.2594, 0.7453]], "relaxed_in": "r²SCAN", "starting_structure": "a calculated one from the Open Quantum Materials Database"}, "ground_state": {"method": "r²SCAN", "program": "our DFT code", "energy_above_hull_meV_per_atom": 0, "magnetic_order": "none"}, "notes_on_the_results": {"notes": ["In r²SCAN it has an imaginary phonon, of 5i meV, at Γ, so there are no harmonic vibrations to average over. So soft a mode depends on the functional and the meshes, and needn't mean that the crystal distorts."]}, "run_times": {"this_calculation": ["Our DFT code, r²SCAN single point (16 atoms, 32 k-points): 9 s on 4 vCPUs (AMD EPYC).", "Our DFT code, r²SCAN DFPT permittivity and Born charges with their ground state (16 atoms, 32 k-points, further k-points of its own for the field's response): 13 s on 16 vCPUs (AMD EPYC).", "The learned potential PET-OMAD, relaxation, and quasi-harmonic phonons in supercells (16-atom unit cell): 1.9 min on 16 vCPUs (AMD EPYC).", "The learned potential PET-MAD, relaxation, and quasi-harmonic phonons in supercells (16-atom unit cell): 2.2 min on 16 vCPUs (AMD EPYC)."]}}